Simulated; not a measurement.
{"formula": "HfTiNbZn", "space_group": "P4mm", "property": "magnetic ground state among collinear orders", "method": {"name": "r²SCAN", "program": "dft", "known_error": "On metals with no moment on V to Ni or in an f shell in our tests, it told rightly whether a magnet has a net moment or is an antiferromagnet in 4 of 7, gave moments to 7 of 18 that have no magnetic order, and made weak magnets' moments several times too large. Its competing phases and elements may have used any of our builds. Put on one zero, their energies agreed within 0.13 meV per atom in nine of ten, but about one magnetic run in fifty ended in another state."}, "notes": ["The moments are spins alone, and a site's is that within a sphere whose radius is about 0.4 of its atom's shortest bond.", "The values with spin–orbit coupling rest on a further run, with no atom moved and the spins started along c. All the others leave it out."], "caution": "Some of these results are doubtful; see the notes after them.", "structure": {"cell": {"a": 3.332, "c": 6.429}, "sites": [["Hf", "1a", 0, 0, 0], ["Ti", "1a", 0, 0, 0.5008], ["Nb", "1b", 0.5, 0.5, 0.2667], ["Zn", "1b", 0.5, 0.5, 0.7335]], "relaxed_in": "r²SCAN", "starting_structure": "a calculated one from the Alexandria database"}, "values": {"magnetic_order": "antiferromagnetic", "kind_of_order_is_decided_in_this_method": true, "net_moment_μB_per_formula_unit": 0.0, "site_moments_μB": {"Hf": [0.18, -0.18], "Ti": [0.64, -0.64]}, "with_spin_orbit": {"sizes_of_spin_moments_μB": {"Hf": 0.18, "Ti": 0.61}}, "without_it_on_the_same_k_points": {"sizes_of_spin_moments_μB": {"Hf": 0.18, "Ti": 0.61}}, "list_of_orders": [{"order": "the ground state's order (spins opposed in all of the Ti–Ti pairs at 3.32 Å)", "energy_meV_per_magnetic_atom": -6.8}, {"order": "no moments", "energy_meV_per_magnetic_atom": 0}]}, "ground_state": {"method": "r²SCAN", "program": "dft", "energy_above_hull_meV_per_atom": 61}, "notes_on_the_results": {"notes": ["By their coarse meshes of k-points, the list's energies can be several meV off.", "Spins are opposed in all of the Ti–Ti pairs at 3.33 Å and in none at 4.71 Å. The spins form alternating (111) layers, 2.2 Å apart. Only some starts reach its moments, and DFT often gives such a metal moments that the real one lacks, so this one's may not be real.", "This is the lowest state found from nine collinear starts. The list's distances and energies, per Ti, are from rougher runs with fewer k-points, on the structure relaxed from parallel spins. With the two compared states relaxed and with the full k-points, this state lies 10.2 meV per Ti below the state without moments."]}}